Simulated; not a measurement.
{"formula": "C7H12O10SZn", "space_group": "Cc", "property": "Bader charges", "method": {"name": "r²SCAN+rVV10, with Bader's analysis of the density", "program": "our DFT code", "known_error": "In our tests on over 100 crystals, our DFT code's and VASP's mean charges of an element differed by 0.01 e in the median, and by about 0.3 e at most, in perchlorates, where our DFT code's match a calculation with all the electrons."}, "notes": ["Sites are numbered by element in the order of the structure's list, and are given only where an element's atoms differ by 0.05 e or more.", "A Bader charge is not an oxidation state: in a salt it's usually smaller, and in an alloy it also counts how the atoms share the space.", "Our own script averages the atoms' charges, and gives any maximum of the density on a bond between two like atoms of a non-metal or metalloid to those atoms.", "The remaining notes are on the crystal's structure and ground state.", "The gap in r²SCAN+rVV10 is typically 20 to 30% too narrow, by our tests."], "values": {"mean_charges_e": {"Zn": 1.46, "H": 0.51, "C": 0.3, "O": -1.3, "S": 3.36}, "charges_of_unlike_sites_e": {"H1": 0.08, "H2": 0.64, "H3": 0.64, "H4": 0.09, "H5": 0.64, "H6": 0.65, "H7": 0.13, "H8": 0.64, "H9": 0.63, "H10": 0.64, "H11": 0.64, "H12": 0.64, "C1": 0.02, "C2": -0.01, "C3": 1.67, "C4": -0.01, "C5": 0.01, "C6": 0.61, "C7": -0.19, "O1": -1.28, "O2": -1.25, "O3": -1.41, "O4": -1.41, "O5": -1.26, "O6": -1.2, "O7": -1.25, "O8": -1.26, "O9": -1.24, "O10": -1.41}, "mean_basin_volumes_Å3": {"Zn": 8.8, "H": 2.9, "C": 9.1, "O": 17.0, "S": 5.2}}, "structure": {"cell": {"a": 10.362, "b": 16.147, "c": 6.982, "beta": 94.62}, "sites": [["Zn", "4a", -0.0032, 0.1059, -0.0024], ["H", "4a", 0.0701, 0.392, 0.0202], ["H", "4a", 0.1013, 0.2476, 0.1181], ["H", "4a", 0.1018, 0.2501, 0.8906], ["H", "4a", 0.1604, 0.4686, 0.5793], ["H", "4a", 0.2544, 0.1365, 0.3063], ["H", "4a", 0.2805, 0.3306, 0.3217], ["H", "4a", 0.2949, 0.1383, 0.8708], ["H", "4a", 0.2904, 0.3446, 0.7], ["H", "4a", 0.3916, 0.4561, 0.8938], ["H", "4a", 0.3964, 0.3103, 0.2004], ["H", "4a", 0.4164, 0.3214, 0.8214], ["H", "4a", 0.4571, 0.4608, 0.1028], ["C", "4a", 0.0113, 0.4462, 0.9866], ["C", "4a", 0.0609, 0.4756, 0.5201], ["C", "4a", 0.1706, 0.0022, 0.2787], ["C", "4a", 0.3049, 0.0059, 0.8651], ["C", "4a", 0.3562, 0.0848, 0.9015], ["C", "4a", 0.3839, 0.0644, 0.4063], ["C", "4a", 0.4829, 0.0938, 0.976], ["O", "4a", 0.0975, 0.0607, 0.7649], ["O", "4a", 0.102, 0.2137, 0.0023], ["O", "4a", 0.1293, 0.2927, 0.3434], ["O", "4a", 0.133, 0.309, 0.6883], ["O", "4a", 0.1346, 0.0737, 0.2183], ["O", "4a", 0.3421, 0.1416, 0.3735], ["O", "4a", 0.3642, 0.3516, 0.2872], ["O", "4a", 0.3805, 0.3626, 0.7281], ["O", "4a", 0.4034, 0.4924, 0.006], ["O", "4a", 0.4448, 0.2523, 0.0081], ["S", "4a", 0.051, 0.3075, 0.5068]], "relaxed_in": "r²SCAN+rVV10", "starting_structure": "a measured one from the Crystallography Open Database"}, "ground_state": {"method": "r²SCAN+rVV10", "program": "our DFT code", "energy_above_hull_meV_per_atom": 108, "magnetic_order": "none"}, "notes_on_the_results": {"notes": ["The basins leave out 3% of the cell, where the density is under 0.001 electrons per bohr³."]}, "run_times": {"this_property": ["Our DFT code, r²SCAN+rVV10 single point with Bader charges (62 atoms, 72 k-points): 46 s on 16 vCPUs (AMD EPYC)."]}}